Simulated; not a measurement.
{"formula": "Ba2HfTiSe6", "space_group": "R-3m", "property": "Bader charges", "method": {"name": "r²SCAN+rVV10, with Bader's analysis of the density", "program": "our DFT code", "known_error": "In our tests on over 100 crystals, our DFT code's and VASP's mean charges of an element differed by 0.01 e in the median, and by about 0.3 e at most, in perchlorates, where our DFT code's match a calculation with all the electrons."}, "notes": ["A Bader charge is not an oxidation state: in a salt it's usually smaller, and in an alloy it also counts how the atoms share the space.", "Our own script averages the atoms' charges, and gives any maximum of the density on a bond between two like atoms of a non-metal or metalloid to those atoms.", "Electrons between the atoms, as in an electride, count as an atom's unless the density has a maximum there.", "The values leave out spin–orbit coupling."], "caution": "The crystal's structure or ground state is in some doubt; see the notes after the results.", "values": {"mean_charges_e": {"Ba": 1.54, "Hf": 2.05, "Ti": 1.74, "Se": -1.14}, "mean_basin_volumes_Å3": {"Ba": 28.3, "Hf": 12.7, "Ti": 9.4, "Se": 31.9}}, "structure": {"cell": {"a": 7.177, "c": 36.339}, "sites": [["Ba", "6c", 0, 0, 0.1241], ["Ba", "6c", 0, 0, 0.2941], ["Hf", "6c", 0, 0, 0.4148], ["Ti", "3a", 0, 0, 0], ["Ti", "3b", 0, 0, 0.5], ["Se", "18h", 0.1633, 0.8367, 0.0403], ["Se", "18h", 0.1646, 0.8354, 0.2077]], "relaxed_in": "r²SCAN+rVV10", "starting_structure": "a calculated one from the Alexandria database"}, "ground_state": {"method": "r²SCAN+rVV10", "program": "our DFT code", "energy_above_hull_meV_per_atom": 60, "magnetic_order": "none"}, "notes_on_the_results": {"notes": ["The remaining notes are on the crystal's structure and ground state.", "The ground state's bands, in r²SCAN+rVV10, touch or overlap only slightly, and that functional can close a real gap."]}, "run_times": {"this_property": ["Our DFT code, r²SCAN+rVV10 single point with Bader charges (20 atoms, 81 k-points): 21 s on 16 vCPUs (Intel Xeon)."]}}